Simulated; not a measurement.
{"formula": "Cr2NiPt6", "space_group": "Fmmm", "property": "magnetic ground state among collinear orders", "method": {"name": "r²SCAN", "program": "dft", "known_error": "On metals of V to Ni other than oxides and halides in our tests, it told rightly whether a magnet has a net moment or is an antiferromagnet in 82 of 96, made strong magnets' net moments 14% too large on average, and gave moments to 13 of 22 that have no magnetic order. Its competing phases and elements may have used any of our builds. Put on one zero, their energies agreed within 0.13 meV per atom in nine of ten, but about one magnetic run in fifty ended in another state."}, "notes": ["The moments are spins alone, and a site's is that within a sphere whose radius is about 0.4 of its atom's shortest bond.", "A label such as Pt1 counts that element's sites, in the structure's order.", "The values with spin–orbit coupling rest on a further run, with no atom moved and the spins started along c. All the others leave it out.", "r²SCAN puts the magnetic metals Cr, Fe and Co too low in energy beside many of their compounds, so one that has been made can seem unstable, most of all where that element is among its competing phases.", "Plain r²SCAN's moments in the antiferromagnetic metals that we tested were about right where the measured ones are large, but 1 to 2 μB too high where those are about 2 μB or less. Plain r²SCAN also gives moments, small or large, to many metals that have no magnetic order."], "caution": "Some of these results are doubtful; see the notes after them.", "values": {"magnetic_order": "antiferromagnetic", "kind_of_order_is_decided_in_this_method": true, "net_moment_μB_per_formula_unit": 0.0, "site_moments_μB": {"Cr": [2.77, -2.77], "Ni": [0.99, -0.99], "Pt1": [0.06, -0.06], "Pt2": [0.03, -0.03]}, "with_spin_orbit": {"sizes_of_spin_moments_μB": {"Cr": 2.76, "Ni": 0.92}}, "without_it_on_the_same_k_points": {"sizes_of_spin_moments_μB": {"Cr": 2.78, "Ni": 0.95}}, "list_of_orders": [{"order": "spins opposed in none of the Cr–Ni pairs at 2.69 Å, all of the Cr–Cr pairs at 2.87 Å, none at 3.72 Å and all of the Cr–Ni pairs at 6.00 Å", "energy_meV_per_magnetic_atom": -96}, {"order": "the ground state's order (spins opposed in none of the Cr–Ni pairs at 2.69 Å, all of the Cr–Cr pairs at 2.87 Å, none at 3.72 Å and none of the Cr–Ni pairs at 6.00 Å)", "energy_meV_per_magnetic_atom": -96}, {"order": "spins opposed in half of the Cr–Ni pairs at 2.69 Å, all of the Cr–Cr pairs at 2.87 Å, all at 3.72 Å and half of the Cr–Ni pairs at 6.00 Å", "energy_meV_per_magnetic_atom": -78}, {"order": "parallel spins", "energy_meV_per_magnetic_atom": 0}]}, "structure": {"cell": {"a": 3.875, "b": 11.458, "c": 11.611}, "sites": [["Cr", "8i", 0, 0, 0.3341], ["Ni", "4a", 0, 0, 0], ["Pt", "8h", 0, 0.3422, 0], ["Pt", "16m", 0, 0.1574, 0.1665]], "relaxed_in": "r²SCAN", "starting_structure": "a calculated one from the Alexandria database"}, "ground_state": {"method": "r²SCAN", "program": "dft", "energy_above_hull_meV_per_atom": 3}, "notes_on_the_results": {"notes": ["By their coarse meshes of k-points, the list's energies can be several meV off.", "Spins are parallel out to 2.73 Å, and opposed in all of the Cr–Cr pairs at 2.75 Å and in none at 3.85 Å. The spins form (001) layers 2.0 Å apart, three up and three down.", "This is the lowest state found from 12 collinear starts. The list's distances and energies, per Cr or Ni atom, are from rougher runs with fewer k-points, on the structure relaxed from parallel spins. With the two compared states relaxed and with the full k-points, this state lies 114 meV per Cr or Ni atom below parallel spins. The order that is lowest in the list ends 2.8 meV per Cr or Ni atom above this one. The list leaves out further states, from −28 up."]}}